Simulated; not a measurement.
{"formula": "Cs2RbInF6", "space_group": "Fm-3m", "property": "band gap", "method": {"name": "HSE06, without phonons or spin–orbit coupling, but for the values that name the coupling", "program": "dft"}, "structure": {"cell": {"a": 9.464}, "sites": [["Cs", "8c", 0.25, 0.25, 0.25], ["Rb", "4a", 0, 0, 0], ["In", "4b", 0.5, 0.5, 0.5], ["F", "24e", 0.2804, 0, 0]], "relaxed_in": "r²SCAN", "starting_structure": "a calculated one from the Materials Project"}, "values": {"band_gap_eV": 7.56, "gap_type": "indirect", "valence_top_at": "L", "conduction_bottom_at": "Γ", "least_direct_gap_eV": 7.91, "least_direct_gap_at": "Γ", "band_gap_with_spin_orbit_eV": 7.55}, "ground_state": {"method": "r²SCAN", "program": "dft", "energy_above_hull_meV_per_atom": 0, "band_gap_eV": 6.35, "magnetic_order": "none"}, "notes_on_the_results": {"notes": ["The gap with spin–orbit coupling is HSE06's, less the 0.01 eV that the coupling takes from the gap in r²SCAN on this structure."], "on_the_method": {"known_error": "In our tests on 19 halides to which it gave over 6 eV, HSE06 was 2 eV narrower than the measured gap on average."}}, "run_times": {"this_property": ["HSE06 single point with band energies (10 atoms, 3×3×3 k-mesh, bands at 3 k-points): 9 s on 16 vCPUs (Intel Xeon).", "r²SCAN+SOC single point with band energies (10 atoms, 4×4×4 k-mesh, with a search for the band edges over many further k-points): 4 s on 16 vCPUs (AMD EPYC).", "Together these used 3.5 vCPU-minutes.", "Of these, the runs added for a study of the band edges with spin–orbit coupling (methods run: r²SCAN+SOC) used 64 vCPU-seconds.", "A calculation may also rest on runs that weren't added for it."]}}